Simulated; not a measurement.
{"formula": "Th2CuAuAl6", "space_group": "P4mm", "property": "Mössbauer parameters", "of": {"nucleus": "197Au"}, "method": {"name": "r²SCAN", "program": "dft", "known_error": "Those of linear gold(I) were 11 to 38% too small, and those of square-planar gold(III) up to 1.9 mm/s off, most of all where the measured one is near zero."}, "notes": ["Spin–orbit coupling is left out, which can move the gradients at and beside Th and Au. In our tests it moved some heavy elements' by next to nothing, and Bi's in Bi₂Se₃ by over half.", "The line was fitted to shifts from −1.47 to +2.45 mm/s, so one outside that range may be further off."], "structure": {"cell": {"a": 4.277, "c": 10.658}, "sites": [["Th", "1a", 0, 0, 0], ["Th", "1b", 0.5, 0.5, 0.4877], ["Cu", "1a", 0, 0, 0.3628], ["Au", "1b", 0.5, 0.5, 0.8674], ["Al", "1a", 0, 0, 0.585], ["Al", "1b", 0.5, 0.5, 0.0999], ["Al", "2c", 0.5, 0, 0.2476], ["Al", "2c", 0.5, 0, 0.7364]], "relaxed_in": "r²SCAN", "starting_structure": "a guess, made by putting other elements into another crystal's structure, and relaxing or resizing it with learned potentials"}, "values": {"sites": {"Au": {"isomer_shift_mm_per_s": null, "quadrupole_splitting_mm_per_s": 0.69, "Vzz_1e21_V_per_m2": 6.51, "asymmetry": 0, "Vzz_axis": "along c (towards a neighbouring Al)"}}}, "ground_state": {"method": "r²SCAN", "program": "dft", "energy_above_hull_meV_per_atom": 2, "magnetic_order": "none"}, "notes_on_the_results": {"notes": ["The parameters are for atoms at rest. Velocities are for the γ ray of 77.3 keV. The splitting has the sign of eQVzz, for the ground level's tabulated quadrupole moment Q of +547 mb (Stone, IAEA, INDC(NDS)-0833, 2021).", "At Au the isomer shift comes out as +5.11 mm/s.", "By Löwdin's projections in the DFT code, Au's d orbitals hold 9.49 electrons, and dxy + dx²−y² − (dxz + dyz)/2 − dz² is 0.00, with z along the axis of Vzz. These counts move charge from anions to cations, so they compare only between sites with like neighbours, and to about 0.03 electron. A positive imbalance makes Vzz more positive, but uneven p orbitals, which aren't counted, often outweigh it.", "The isomer shift is against a source in Pt, from the density at the nucleus by a straight line that is fitted to the measured shifts of 12 sites. It misses those by nearly a fifth of their range, so the shift isn't given as a value."]}, "run_times": {"this_property": ["r²SCAN single point with electric field gradients (10 atoms, 1,960 k-points): 1.9 min on 4 vCPUs (Intel Xeon).", "r²SCAN single point with electric field gradients on a coarser k-mesh as a check (10 atoms, 968 k-points): 88 s on 4 vCPUs (Intel Xeon).", "r²SCAN single point (10 atoms, 432 k-points): 46 s on 4 vCPUs (Intel Xeon).", "Together these used 16 vCPU-minutes."]}}